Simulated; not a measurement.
{"formula": "CaY2Zr3N6", "space_group": "C2/m", "property": "band gap", "method": {"name": "HSE06, without phonons or spin–orbit coupling", "program": "dft", "known_error": "In our tests HSE06 closed several narrow gaps, of up to 0.3 eV, and an optical one of 0.75 eV. A zero can also be false where the real crystal has a lower symmetry."}, "notes": ["The calculation keeps the crystal's symmetry, so it could miss a gap that needs orbitals or charges to order, or atoms to pair."], "structure": {"cell": {"a": 14.596, "b": 3.318, "c": 6.722, "beta": 104.3}, "sites": [["Ca", "2a", 0, 0, 0], ["Y", "4i", 0.3344, 0, 0.6694], ["Zr", "2c", 0, 0, 0.5], ["Zr", "4i", 0.3346, 0, 0.1666], ["N", "4i", 0.1626, 0, 0.5931], ["N", "4i", 0.173, 0, 0.0727], ["N", "4i", 0.4949, 0, 0.2681]], "relaxed_in": "r²SCAN", "starting_structure": "a calculated one from the Alexandria database"}, "values": {"band_gap_eV": 0.0}, "ground_state": {"method": "r²SCAN", "program": "dft", "energy_above_hull_meV_per_atom": 0, "band_gap_eV": 0.0, "magnetic_order": "none"}, "run_times": {"this_property": ["HSE06 single point with band energies (12 atoms, 96 k-points, bands at 12 k-points): 22 s on 16 vCPUs (AMD EPYC)."]}}